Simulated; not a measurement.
{"formula": "NbPt3", "space_group": "P2_1/m", "property": "relaxed structure and ground state", "method": {"name": "vdW-DF2", "program": "VASP 6.6.1", "in_general": "The crystal is relaxed with density functional theory in VASP, a plane-wave PAW code, using vdW-DF2, a nonlocal van der Waals functional, with spin. DFT starts from a learned potential's guess (PET-MAD or PET-OMat) where that lies near the starting structure, and from the starting structure too where the guess goes far. A few collinear magnetic orders are tried wherever a moment survives, and the relaxation keeps the starting symmetry unless such an order lowers it. All this is at 0 K, for perfectly ordered crystals, without zero-point energy, spin–orbit coupling or a Hubbard U. VASP gives the energies, forces and stresses, and our own optimiser moves the atoms and the cell, with the stress corrected for the finite cutoff."}, "structure": {"cell": {"a": 5.08, "b": 5.766, "c": 9.681, "beta": 100.67}, "sites": [["Nb", "2e", 0.1212, 0.25, 0.3782], ["Nb", "2e", 0.2862, 0.25, 0.8721], ["Pt", "2e", 0.709, 0.25, 0.129], ["Pt", "2e", 0.8973, 0.25, 0.6255], ["Pt", "4f", 0.2098, 0.0015, 0.1221], ["Pt", "4f", 0.3804, 0.5008, 0.6254]], "relaxed_in": "vdW-DF2", "starting_structure": "a calculated one from the Materials Project", "before_relaxation": {"space_group": "P2_1/m", "cell": {"a": 4.908, "b": 5.582, "c": 9.37, "beta": 100.65}, "sites": [["Nb", "2e", 0.1201, 0.25, 0.3779], ["Nb", "2e", 0.2867, 0.25, 0.8724], ["Pt", "2e", 0.7069, 0.25, 0.1278], ["Pt", "2e", 0.8907, 0.25, 0.6246], ["Pt", "4f", 0.2083, 0.0016, 0.1228], ["Pt", "4f", 0.3809, 0.5009, 0.6259]]}}, "values": {"volume_Å3_per_atom": 17.42, "density_g_per_cm3": 16.16, "formation_energy_eV_per_atom": -0.624, "band_gap_eV": 0.0, "magnetic_order": "none"}, "notes_on_the_results": {"notes": ["Relaxed NbPt₃: space group P2_1/m, 16 atoms in the primitive cell, 17.42 Å³ per atom, 16.16 g/cm³", "Neighbours: Nb1 has 12 Pt at 2.83 to 2.97 Å [anticuboctahedron]. Nb2 has 12 Pt at 2.80 to 2.97 Å [cuboctahedron]. Pt1 has 4 Nb (2 at 2.88, 1 at 2.89 and 1 at 2.97 Å) and 8 Pt at 2.89 to 2.93 Å [cuboctahedron]. Pt2 has 4 Nb (1 at 2.80, 1 at 2.83 and 2 at 2.88 Å) and 8 Pt at 2.85 to 3.00 Å [anticuboctahedron]. Pt3 has 8 Pt at 2.87 to 2.98 Å and 4 Nb at 2.90 to 2.97 Å [cuboctahedron]. Pt4 has 8 Pt at 2.85 to 3.00 Å and 4 Nb (1 at 2.90, 1 at 2.91 and 2 at 2.92 Å) [anticuboctahedron].", "Formation energy: −0.624 eV per atom, from bcc Nb (space group Im-3m) and fcc Pt (space group Fm-3m).", "Magnetism: no moments. No lower state came from starting with parallel spins.", "Band gap (vdW-DF2): none, so it is a metal. The density of states at the Fermi level, averaged over about 0.1 eV, is 0.53 per eV per atom."]}, "run_times": {"this_calculation": ["VASP, vdW-DF2 single point, 4 runs (16 atoms): from 86 s (24 k-points, spin-polarised, light settings) to 5.2 min (90 k-points, spin-polarised, light settings) on 32 vCPUs, summing to 14 min.", "The learned potential PET-OMat, finite-difference Hessian to precondition DFT's relaxation (16 atoms): 9 s on 4 vCPUs (AMD EPYC).", "VASP, vdW-DF2 relaxation (16 atoms, 72 k-points, 4 steps): 8.1 min on 32 vCPUs (AMD EPYC).", "VASP, vdW-DF2 single point with band energies (16 atoms, 168 k-points, bands at 152 k-points): 8.1 min on 32 vCPUs (AMD EPYC).", "Together these used 16 vCPU-hours."]}}